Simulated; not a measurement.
{"material": "amorphous Zr₀.₇Si₀.₃O₂ on monolayer WSe₂", "family": "amorphous insulators on monolayer channels", "design": {"channel": "WSe2", "host": "Zr", "guest": "Si", "share": 0.3, "nitrogen": 0}, "what": "one cell of amorphous Zr₀.₇Si₀.₃O₂", "formula": "Zr24O68Si10", "method": "Quenched from the melt with the learned potential PET-MAD, which also gave the vibrations, and relaxed with its cell in r²SCAN (our DFT code). The gap with vibrations is from one snapshot, so its difference from the gap at rest is noisy. A gap is at Γ. It passes over one filled level for every 20 anions, and up to as many empty ones that are spread over fewer than ten atoms. The optical permittivity is from r²SCAN in VASP.", "check_against_measurements": {"summary": "This method failed its check, against 20 barriers for holes by photoemission on MoS₂ and WS₂ of one or more layers. A change of insulator was 1.31 eV off (root mean square), where 0.5 was allowed and predicting no change gives 1.28. The values were 1.0 eV off, and the worst, one each of TiO₂ and ZnO, 2.5 eV. Three changes of channel on silica were 0.95 eV off, against 0.57. Six conduction edges by internal photoemission were from 0.4 eV too low to 1.4 eV too high. These figures are from before hydrogen was tethered to the anions in the melt. The channel's gap, which the barrier for electrons subtracts, is unchecked, as are the density, the permittivity and the bonds.", "properties": {}}, "caveats": ["By our own rule, a cell is partly crystallised if its cations' strongest Bragg peak is over half a perfect crystal's. Glassy ones have 0.15 to 0.4 of it, and some lie between.", "The hybrid's gaps of these glasses can miss those of real films by about 2 eV either way. Silica's is 9.9 eV against a measured 8.9 (Afanas'ev and Stesmans, 2000)."], "quench_ps": 13.8, "partly_crystallised": false, "density_g_cm3": 4.36, "optical_permittivity_zz": 3.79, "gap_ev": {"r2scan": 4.419, "hse06": 5.516, "dielectric_dependent_pbe0": 6.419, "dielectric_dependent_pbe0_with_vibrations": 6.112}, "cations": {"Si": {"anions_around": 4.1, "median_bond_angstrom": 1.636}, "Zr": {"anions_around": 6.625, "median_bond_angstrom": 2.138}}, "largest_force_left_ev_angstrom": 0.036, "structure_from_learned_potential": {"lattice_angstrom": [[11.129, 0.0, 0.0], [0.0, 11.129, 0.0], [0.0, 0.0, 11.129]], "sites_fractional": [["O", 0.4866, 0.9788, 0.8548], ["Si", 0.5367, 0.2626, 0.2647], ["Zr", 0.3105, 0.0989, 0.1623], ["Zr", 0.4839, 0.8481, 0.2173], ["O", 0.465, 0.0127, 0.1025], ["O", 0.227, 0.2513, 0.0364], ["O", 0.6126, 0.8522, 0.5388], ["Zr", 0.3954, 0.1186, 0.5026], ["Si", 0.8673, 0.6713, 0.0766], ["Zr", 0.9098, 0.9548, 0.7886], ["O", 0.3452, 0.1345, 0.6979], ["O", 0.3123, 0.4995, 0.3603], ["Zr", 0.0934, 0.1003, 0.9711], ["Zr", 0.8083, 0.4405, 0.8229], ["O", 0.6406, 0.2652, 0.1568], ["O", 0.6305, 0.7587, 0.8464], ["O", 0.8324, 0.3591, 0.3211], ["O", 0.6655, 0.0284, 0.0036], ["Zr", 0.7341, 0.7097, 0.29], ["O", 0.4623, 0.9464, 0.3922], ["Zr", 0.1591, 0.619, 0.4118], ["Si", 0.7755, 0.7269, 0.831], ["O", 0.2832, 0.0986, 0.3461], ["O", 0.1348, 0.2139, 0.8057], ["O", 0.1397, 0.0464, 0.1309], ["O", 0.5633, 0.0705, 0.5934], ["O", 0.3889, 0.3845, 0.7795], ["O", 0.8291, 0.1088, 0.2095], ["O", 0.4272, 0.8483, 0.6919], ["Zr", 0.5678, 0.6394, 0.9915], ["O", 0.2814, 0.0629, 0.9273], ["O", 0.0084, 0.2616, 0.0974], ["Zr", 0.6577, 0.0144, 0.4321], ["O", 0.8485, 0.8034, 0.1402], ["O", 0.0635, 0.2974, 0.604], ["O", 0.0684, 0.0786, 0.5815], ["O", 0.127, 0.4424, 0.4561], ["Zr", 0.2943, 0.9563, 0.7739], ["O", 0.0023, 0.6485, 0.0317], ["O", 0.9176, 0.1525, 0.7383], ["O", 0.6812, 0.2873, 0.811], ["O", 0.8226, 0.3685, 0.6475], ["Zr", 0.7352, 0.4069, 0.4682], ["O", 0.2581, 0.8108, 0.8679], ["O", 0.1804, 0.3097, 0.2681], ["O", 0.2363, 0.6553, 0.0442], ["Si", 0.1367, 0.3246, 0.1286], ["O", 0.0559, 0.6409, 0.5638], ["O", 0.2942, 0.9652, 0.5459], ["Si", 0.5256, 0.0515, 0.9739], ["O", 0.4094, 0.6257, 0.8714], ["O", 0.6132, 0.7229, 0.148], ["Zr", 0.4826, 0.52, 0.7234], ["O", 0.4329, 0.7696, 0.0396], ["O", 0.6677, 0.5756, 0.3904], ["O", 0.092, 0.9844, 0.8162], ["O", 0.6647, 0.9094, 0.2742], ["O", 0.833, 0.0274, 0.5072], ["O", 0.5765, 0.4575, 0.5774], ["Zr", 0.4909, 0.5395, 0.4234], ["O", 0.1287, 0.4629, 0.0975], ["O", 0.104, 0.6457, 0.2471], ["O", 0.8282, 0.5893, 0.1899], ["O", 0.8709, 0.8173, 0.8996], ["O", 0.9826, 0.4591, 0.7919], ["Zr", 0.6056, 0.9063, 0.717], ["Zr", 0.6026, 0.3418, 0.9827], ["Zr", 0.8802, 0.7144, 0.574], ["Zr", 0.3188, 0.2327, 0.8429], ["O", 0.4805, 0.7133, 0.3507], ["O", 0.8123, 0.6142, 0.7404], ["Si", 0.3266, 0.7187, 0.952], ["Zr", 0.2124, 0.9355, 0.3709], ["O", 0.6179, 0.5033, 0.8476], ["Si", 0.2387, 0.3704, 0.3897], ["O", 0.42, 0.6248, 0.5757], ["Si", 0.0516, 0.182, 0.6853], ["O", 0.5562, 0.3811, 0.3472], ["O", 0.5287, 0.48, 0.0612], ["Si", 0.9733, 0.9841, 0.5172], ["O", 0.9201, 0.0368, 0.9715], ["O", 0.9776, 0.876, 0.6186], ["Zr", 0.9977, 0.4577, 0.6141], ["O", 0.7744, 0.6332, 0.9645], ["O", 0.5452, 0.148, 0.3575], ["O", 0.303, 0.8987, 0.2186], ["O", 0.7819, 0.8196, 0.7027], ["O", 0.8651, 0.5357, 0.51], ["O", 0.7849, 0.3709, 0.002], ["Zr", 0.8339, 0.2835, 0.1687], ["O", 0.0358, 0.944, 0.3929], ["O", 0.4111, 0.2511, 0.1961], ["O", 0.7096, 0.2288, 0.5021], ["Zr", 0.7403, 0.1888, 0.6729], ["Zr", 0.426, 0.8115, 0.5151], ["Si", 0.1182, 0.6059, 0.1072], ["O", 0.4868, 0.1943, 0.9472], ["O", 0.2565, 0.7657, 0.4358], ["O", 0.733, 0.0287, 0.7661], ["O", 0.3228, 0.2883, 0.4739], ["O", 0.8377, 0.7777, 0.4206], ["Zr", 0.8044, 0.9771, 0.0992]]}, "structure_after_r2scan": {"lattice_angstrom": [[11.323, 0.087, 0.056], [0.087, 11.552, -0.126], [0.056, -0.126, 10.363]], "sites_fractional": [["O", 0.4963, 0.9829, 0.8431], ["Si", 0.5286, 0.264, 0.2535], ["Zr", 0.3036, 0.1027, 0.1494], ["Zr", 0.4769, 0.8608, 0.2042], ["O", 0.4653, 0.0177, 0.1003], ["O", 0.2159, 0.2523, 0.0336], ["O", 0.6091, 0.8068, 0.5287], ["Zr", 0.4071, 0.1049, 0.495], ["Si", 0.854, 0.6704, 0.1084], ["Zr", 0.9049, 0.9623, 0.796], ["O", 0.3677, 0.135, 0.6923], ["O", 0.3223, 0.4785, 0.3462], ["Zr", 0.0811, 0.1098, 0.9686], ["Zr", 0.8079, 0.4585, 0.8315], ["O", 0.6299, 0.2599, 0.1368], ["O", 0.6318, 0.7605, 0.8442], ["O", 0.8264, 0.3593, 0.3076], ["O", 0.6678, 0.0269, 0.0042], ["Zr", 0.7023, 0.7297, 0.323], ["O", 0.4377, 0.9317, 0.3827], ["Zr", 0.1997, 0.6091, 0.4413], ["Si", 0.7759, 0.7384, 0.8431], ["O", 0.2822, 0.0939, 0.347], ["O", 0.1437, 0.2144, 0.7794], ["O", 0.1332, 0.0591, 0.1346], ["O", 0.5795, 0.0437, 0.5627], ["O", 0.4176, 0.3766, 0.8252], ["O", 0.7996, 0.107, 0.2324], ["O", 0.4428, 0.8343, 0.6973], ["Zr", 0.5627, 0.6471, 0.9917], ["O", 0.2841, 0.0706, 0.9281], ["O", 0.0012, 0.2677, 0.0991], ["Zr", 0.6966, 0.0632, 0.4003], ["O", 0.8447, 0.8022, 0.1692], ["O", 0.0235, 0.2831, 0.5691], ["O", 0.0771, 0.0705, 0.5692], ["O", 0.1699, 0.436, 0.5042], ["Zr", 0.3176, 0.9532, 0.7683], ["O", 0.9868, 0.6362, 0.0649], ["O", 0.9264, 0.1531, 0.7441], ["O", 0.679, 0.2916, 0.8111], ["O", 0.8164, 0.3806, 0.6488], ["Zr", 0.739, 0.4193, 0.466], ["O", 0.259, 0.8176, 0.8633], ["O", 0.1699, 0.3111, 0.2819], ["O", 0.2133, 0.6541, 0.0311], ["Si", 0.128, 0.3273, 0.1331], ["O", 0.0718, 0.6305, 0.5782], ["O", 0.3, 0.9581, 0.5641], ["Si", 0.534, 0.0577, 0.9691], ["O", 0.3985, 0.626, 0.8624], ["O", 0.6168, 0.7541, 0.1355], ["Zr", 0.4704, 0.511, 0.7228], ["O", 0.417, 0.7572, 0.0462], ["O", 0.6642, 0.5787, 0.4177], ["O", 0.0797, 0.9869, 0.8292], ["O", 0.6621, 0.9252, 0.278], ["O", 0.8498, 0.0328, 0.5029], ["O", 0.5621, 0.4505, 0.5723], ["Zr", 0.4925, 0.5331, 0.4055], ["O", 0.128, 0.4586, 0.0921], ["O", 0.1227, 0.6219, 0.2721], ["O", 0.7922, 0.6006, 0.2199], ["O", 0.8477, 0.8418, 0.9264], ["O", 0.9808, 0.4522, 0.8001], ["Zr", 0.6183, 0.9006, 0.6964], ["Zr", 0.5816, 0.3527, 0.9689], ["Zr", 0.9028, 0.7103, 0.5797], ["Zr", 0.3208, 0.2285, 0.8428], ["O", 0.489, 0.7054, 0.3346], ["O", 0.83, 0.6287, 0.7501], ["Si", 0.3126, 0.7167, 0.9478], ["Zr", 0.218, 0.9319, 0.3637], ["O", 0.6155, 0.5148, 0.8362], ["Si", 0.2542, 0.3611, 0.3989], ["O", 0.3891, 0.6091, 0.559], ["Si", 0.05, 0.1811, 0.6651], ["O", 0.5635, 0.3801, 0.3344], ["O", 0.5335, 0.4955, 0.071], ["Si", 0.9828, 0.9766, 0.508], ["O", 0.9087, 0.0531, 0.9901], ["O", 0.985, 0.8765, 0.6175], ["Zr", 0.0035, 0.4501, 0.6102], ["O", 0.7739, 0.6425, 0.975], ["O", 0.5411, 0.1514, 0.346], ["O", 0.2945, 0.9065, 0.1933], ["O", 0.7928, 0.8242, 0.7057], ["O", 0.8806, 0.535, 0.5046], ["O", 0.7733, 0.3838, 0.0056], ["Zr", 0.8223, 0.272, 0.1531], ["O", 0.0414, 0.9319, 0.3744], ["O", 0.4013, 0.2552, 0.189], ["O", 0.7162, 0.2332, 0.4955], ["Zr", 0.7561, 0.195, 0.6766], ["Zr", 0.4271, 0.7982, 0.5105], ["Si", 0.1137, 0.5959, 0.1188], ["O", 0.4895, 0.1911, 0.9421], ["O", 0.2586, 0.7692, 0.4291], ["O", 0.7371, 0.0347, 0.7541], ["O", 0.3418, 0.2759, 0.4735], ["O", 0.8387, 0.7744, 0.4296], ["Zr", 0.796, 0.9618, 0.1073]]}, "run_times": ["r²SCAN and HSE06 on the channel in our DFT code, 2 runs (3 to 12 atoms): 24 to 45 s each on 16 vCPUs (AMD EPYC, Intel Xeon).", "melt, quench and vibrations of the glass with PET-MAD, 6 runs (102 atoms): 1,764 to 1,959 s each on 4 vCPUs (AMD EPYC).", "r²SCAN relaxation of the glass in our DFT code, 6 runs (102 atoms): 129 to 312 s each on 16 vCPUs (AMD EPYC, Intel Xeon).", "levels of the glass in our DFT code, once with HSE06 and twice with dielectric-dependent PBE0, 6 runs (102 atoms): 191 to 314 s each on 16 vCPUs (AMD EPYC, Intel Xeon).", "melt and quench of the film with PET-MAD, 16 runs (132 atoms): 923 to 4,598 s each on 4 vCPUs (AMD EPYC, Intel Xeon).", "relaxation of the sheet on the film with PET-MAD and D3, 16 runs (168 atoms): 529 to 908 s each on 4 vCPUs (AMD EPYC).", "r²SCAN+rVV10 relaxation of the stack in our DFT code, 16 runs (168 atoms): 75 to 250 s each on 16 vCPUs (AMD EPYC, Intel Xeon)."]}